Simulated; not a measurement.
{"formula": "RbBiZnO3", "space_group": "P2_1/m", "property": "effective masses", "method": {"name": "r²SCAN without spin–orbit coupling or phonons, as the bare bands' conductivity masses, averaged over each edge's carriers at 300 K", "program": "The DFT code and BoltzTraP2 26.3.1"}, "notes": ["A carrier's mass is the harmonic mean over directions.", "The distance to the next band is the least at one k-point, among the states within 0.1 eV of the edge.", "Spin–orbit coupling on its heavy atoms can change the masses markedly.", "Coordinates of k are in the reciprocal axes of the conventional cell.", "The remaining notes are on the crystal's structure and ground state.", "The gap of an oxide of Zn, Cd, In or tetravalent Sn in r²SCAN is often half the real one.", "With spin–orbit coupling a gap in r²SCAN is usually too narrow, so it needn't be nearer the real one than the gap without."], "caution": "Some of these results are doubtful; see the notes after them.", "structure": {"cell": {"a": 8.063, "b": 3.477, "c": 8.007, "beta": 96.49}, "sites": [["Rb", "2e", 0.1818, 0.25, 0.1423], ["Bi", "2e", 0.1731, 0.25, 0.6069], ["Zn", "2e", 0.5799, 0.25, 0.1168], ["O", "2e", 0.5289, 0.25, 0.859], ["O", "2e", 0.8204, 0.25, 0.2035], ["O", "2e", 0.9133, 0.25, 0.599]], "relaxed_in": "r²SCAN", "starting_structure": "a calculated one from the Alexandria database"}, "values": {"electron_mass_mₑ": 0.75, "electron_masses_by_direction_mₑ": {"along b": 0.39, "at 2° from the normal to the ab plane": 0.75, "at 2° from a": 17}, "electron_density_of_states_mass_mₑ": 1.3, "effective_density_of_conduction_states_at_300_K_per_cm3": 3.5e+19, "conduction_bottom_at": "zone-boundary point k = (0, 0, 0.5)", "distance_to_the_next_conduction_band_eV": 0.81, "hole_mass_mₑ": 6.8, "hole_masses_by_direction_mₑ": {"along b": 3.2, "at 19° from the normal to the bc plane": 9.7, "at 19° from c": 36}, "hole_density_of_states_mass_mₑ": 11, "effective_density_of_valence_states_at_300_K_per_cm3": 8.6e+20, "valence_top_at": "near k = (0, 0.17, 0)", "distance_to_the_next_valence_band_eV": 0.28}, "ground_state": {"method": "r²SCAN", "program": "dft", "energy_above_hull_meV_per_atom": 76, "magnetic_order": "none"}, "notes_on_the_results": {"on_the_method": {"known_error": "We have no test on bands as narrow as its holes', whose masses depend strongly on the functional, and whose real carriers often hop as small polarons."}}, "run_times": {"this_property": ["r²SCAN single point with band energies, 5 runs (12 atoms, 48 k-points): from 8 s (bands at 255 k-points) to 24 s (bands at 320 k-points) on 16 vCPUs (Intel Xeon), summing to 67 s.", "r²SCAN single point with band energies, 2 runs (12 atoms, 48 k-points): 13 s (bands at 1 k-point) and 28 s (bands at 62 k-points) on 4 vCPUs (Intel Xeon).", "BoltzTraP2, band interpolation and Boltzmann transport (12 atoms, 5 bands, 646 irreducible k-points): 30 s on 4 vCPUs (Intel Xeon).", "Together these used 23 vCPU-minutes."]}}